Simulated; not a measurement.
{"material": "amorphous La₅₇Si₃₁Al₆Y₆ oxynitride with 29% N", "family": "amorphous high-κ oxides", "design": {"base": "La", "second": "Y", "second_percent": 6, "third": "Si", "third_percent": 31, "fourth": "Al", "fourth_percent": 6, "nitrogen": 29}, "nominal_atomic_percent": {"Al": 2.45, "La": 23.31, "N": 17.14, "O": 41.97, "Si": 12.68, "Y": 2.45}, "method": "One cell of this glass, which learned potentials quenched from the melt and DFT then relaxed. One cell's values scatter about the glass's. Springs kept the hot anions from pairing. So fast a quench leaves more disorder than a real glass has, and the composition may really crystallise or unmix. VASP then calculated the cells in r²SCAN+rVV10 at one k-point, without spin. A cell counts as relaxed if no force is over 0.15 eV/Å. A learned potential proposes how the ions follow a strain or a field, and directions in which it slides are pinned. That can leave one cell's modulus a fifth too high. The moduli are Voigt's averages, an upper bound. Neighbours are counted within 1.32 times the cation's usual distance to its three nearest anions, and their means are over the cations. The mean bond length averages each kind of bond's median. The formation energy is from the elements' crystals and molecules, whose runs had their own cutoff and k-meshes, with no correction. The electrons' responses are plain r²SCAN's. The spectrum is of independent electrons on a finer mesh, with the empty bands raised by HSE06's shift. Tauc's line is fitted where α is 30,000 to 200,000 per cm, and no gap is given where it ends well below the cells' lowest transitions. The index is at 633 nm, from ε∞ in a finite field, with that spectrum's dispersion.", "check_against_measurements": {"summary": "Against measurements on dense films and bulk glasses of oxides and oxynitrides, this method's mean error, and its root-mean-square error in a change, were: density 1% low and 5% (45 cases); Young's modulus 18% low and 21% (29 cases); index 1% high and 3% (34 cases); dielectric constant κ 3% low and 37% (76 cases); Tauc gap 13% low and 23% (31 cases, and 1 with no value). Over amorphous materials of all sorts, they were 1% high and 2% for 50 bond lengths, and 1% high and 13% for 53 coordination numbers. No formation energy or thermal conductivity was compared.", "properties": {"density": {"bar": "met", "least_change_taken_as_resolved": "12%"}, "Young's modulus": {"bar": "missed, with an error in a change of 21% (23% among films), against a bar of 11% and 64% for predicting no change", "least_change_taken_as_resolved": "26%"}, "refractive index": {"bar": "missed, with an error in a change of 4.1% among films, against a bar of 3.5% and 19% for predicting no change", "least_change_taken_as_resolved": "7%"}, "dielectric constant κ": {"bar": "missed, with an error in a change of 37% (45% among films), against a bar of 15% and 90% for predicting no change", "least_change_taken_as_resolved": "57%"}, "Tauc gap": {"bar": "missed, with an error in a change of 23%, against a bar of 9% and 39% for predicting no change", "least_change_taken_as_resolved": "26%"}, "mean bond length": {"bar": "missed, with an error in a change of 2.7% among films, against a bar of 2% and 22% for predicting no change", "least_change_taken_as_resolved": "4%"}, "mean coordination number": {"bar": "missed, with an error in a change of 13% (15% among films), against a bar of 10% and 69% for predicting no change", "least_change_taken_as_resolved": "17%"}}}, "known_limit": "In the comparison with measurements, five of nine films with much La or Zr had a calculated κ of 1.6 to 1.8 times the measured one, though two of LaLuO₃ had a third too little. So a rise in κ that comes from adding either may not be real.", "atoms_in_the_cell": {"Al": 2, "La": 23, "N": 17, "O": 41, "Si": 13, "Y": 2}, "density_g_per_cm3": 5.26, "youngs_modulus_gpa": 81.012, "mean_coordination": 5.65, "mean_bond_length_angstrom": 2.283, "formation_energy_ev_per_atom": -2.893, "static_dielectric_constant": 19.51, "refractive_index": 2.071, "tauc_gap_ev": 3.687, "bulk_modulus_gpa": 80.895, "shear_modulus_gpa": 30.385, "electronic_dielectric_constant": 4.122, "hse06_gap_between_levels_at_gamma_ev": 3.593, "failures": [], "structure_from_the_learned_potential": {"cubic_cell_side_angstrom": 11.439, "positions_angstrom": {"Al": [[9.296, 8.849, 11.038], [7.8, 0.958, 2.25]], "La": [[4.548, 7.056, 1.315], [2.251, 4.532, 10.959], [11.375, 9.768, 8.831], [1.525, 8.362, 0.002], [7.29, 0.934, 9.514], [6.912, 8.459, 9.055], [10.783, 6.436, 2.041], [10.227, 6.292, 8.372], [10.832, 10.777, 1.989], [4.403, 6.239, 5.888], [5.616, 2.171, 4.622], [4.314, 10.768, 0.277], [5.505, 5.171, 9.436], [10.43, 2.575, 0.097], [3.548, 10.467, 7.645], [8.153, 0.029, 5.737], [2.025, 2.966, 7.15], [10.748, 2.783, 4.016], [8.478, 3.447, 7.107], [5.724, 2.848, 0.567], [2.254, 8.74, 3.775], [7.824, 4.703, 3.202], [7.583, 8.551, 2.927]], "N": [[7.579, 4.808, 0.231], [1.058, 0.89, 0.244], [4.894, 7.023, 8.124], [8.851, 7.476, 0.738], [0.021, 8.006, 7.206], [5.356, 2.622, 9.565], [1.86, 5.894, 6.792], [7.932, 10.05, 10.526], [1.385, 0.848, 5.545], [6.497, 2.092, 6.954], [8.53, 10.456, 1.838], [2.203, 8.233, 8.743], [6.612, 0.586, 0.627], [4.556, 9.416, 9.581], [8.49, 2.686, 10.179], [11.03, 0.868, 9.417], [1.699, 2.719, 9.512]], "O": [[6.253, 7.712, 5.075], [3.397, 10.944, 4.236], [4.05, 4.672, 1.078], [7.923, 5.122, 8.916], [2.742, 8.387, 6.154], [10.627, 5.41, 6.065], [3.298, 2.243, 4.184], [3.228, 9.033, 1.398], [8.9, 1.147, 7.725], [8.566, 3.189, 4.892], [1.275, 4.244, 4.718], [6.933, 2.624, 2.535], [0.597, 6.799, 4.381], [8.301, 7.391, 6.891], [0.517, 8.624, 2.147], [1.603, 3.244, 1.605], [6.762, 9.648, 6.934], [7.108, 0.428, 3.858], [1.03, 6.223, 0.378], [9.582, 8.183, 9.394], [0.179, 9.792, 4.755], [3.406, 6.575, 3.421], [4.472, 4.004, 7.388], [10.91, 9.578, 11.231], [10.916, 2.566, 7.077], [10.255, 0.488, 4.528], [1.534, 0.88, 2.83], [8.467, 9.219, 5.091], [2.056, 11.26, 9.302], [3.624, 1.522, 1.172], [10.028, 4.273, 2.458], [10.831, 11.231, 6.944], [9.549, 1.528, 1.981], [6.088, 9.411, 1.128], [5.124, 4.411, 4.24], [9.099, 6.86, 3.665], [3.901, 1.424, 7.385], [6.367, 7.001, 10.88], [10.099, 4.817, 10.381], [6.686, 6.521, 1.996], [3.599, 6.752, 10.493]], "Si": [[8.505, 4.362, 10.318], [7.511, 6.486, 0.515], [2.48, 0.822, 4.248], [0.743, 5.595, 5.512], [10.521, 1.217, 7.886], [1.683, 7.599, 7.215], [1.227, 1.132, 9.953], [5.091, 2.496, 7.866], [2.018, 1.649, 1.403], [3.845, 7.86, 9.213], [0.05, 11.277, 5.401], [7.351, 8.397, 6.035], [7.326, 10.459, 0.622]], "Y": [[10.277, 7.858, 5.3], [3.135, 4.343, 3.175]]}}, "structure_relaxed_by_dft": {"cubic_cell_side_angstrom": 11.394, "positions_angstrom": {"Al": [[9.253, 8.833, 10.99], [7.778, 0.931, 2.228]], "La": [[4.52, 7.089, 1.269], [2.252, 4.471, 10.956], [11.37, 9.728, 8.802], [1.498, 8.33, 0.008], [7.263, 0.909, 9.475], [6.902, 8.39, 9.003], [10.689, 6.404, 1.98], [10.176, 6.272, 8.313], [10.807, 10.752, 1.969], [4.403, 6.217, 5.843], [5.605, 2.146, 4.62], [4.265, 10.775, 0.155], [5.435, 5.133, 9.384], [10.403, 2.598, 0.113], [3.537, 10.409, 7.514], [8.104, 0.052, 5.72], [1.996, 2.962, 7.094], [10.697, 2.801, 4.031], [8.432, 3.413, 7.14], [5.714, 2.852, 0.576], [2.238, 8.705, 3.751], [7.739, 4.7, 3.233], [7.538, 8.535, 2.906]], "N": [[7.552, 4.779, 0.235], [1.045, 0.889, 0.28], [4.883, 6.982, 8.081], [8.785, 7.466, 0.727], [0.034, 7.985, 7.161], [5.325, 2.575, 9.525], [1.849, 5.852, 6.778], [7.883, 10.006, 10.454], [1.334, 0.905, 5.53], [6.472, 1.989, 6.94], [8.483, 10.419, 1.797], [2.201, 8.208, 8.705], [6.574, 0.59, 0.593], [4.565, 9.383, 9.518], [8.52, 2.707, 10.052], [11.028, 0.818, 9.373], [1.676, 2.725, 9.497]], "O": [[6.229, 7.68, 5.045], [3.429, 10.905, 4.457], [4.061, 4.663, 1.095], [7.883, 5.148, 8.875], [2.744, 8.333, 6.118], [10.575, 5.375, 6.009], [3.296, 2.247, 4.189], [3.19, 9.075, 1.374], [8.866, 1.108, 7.714], [8.502, 3.162, 4.916], [1.288, 4.205, 4.714], [6.933, 2.604, 2.522], [0.615, 6.767, 4.352], [8.257, 7.377, 6.875], [0.483, 8.565, 2.141], [1.575, 3.209, 1.691], [6.711, 9.633, 6.905], [7.051, 0.393, 3.821], [1.066, 6.185, 0.415], [9.577, 8.154, 9.36], [0.197, 9.77, 4.709], [3.408, 6.573, 3.411], [4.476, 3.962, 7.331], [10.855, 9.565, 11.204], [10.859, 2.553, 7.061], [10.195, 0.496, 4.482], [1.619, 0.768, 2.843], [8.442, 9.196, 5.064], [2.134, 11.223, 9.343], [3.62, 1.559, 1.161], [9.965, 4.255, 2.462], [10.764, 11.161, 6.901], [9.522, 1.518, 1.95], [6.027, 9.371, 1.107], [5.169, 4.408, 4.234], [9.05, 6.847, 3.642], [3.852, 1.406, 7.317], [6.313, 6.958, 10.835], [10.066, 4.87, 10.359], [6.632, 6.497, 1.994], [3.572, 6.73, 10.44]], "Si": [[8.478, 4.372, 10.269], [7.462, 6.453, 0.516], [2.496, 0.816, 4.303], [0.746, 5.563, 5.484], [10.485, 1.186, 7.864], [1.685, 7.551, 7.189], [1.244, 1.122, 9.943], [5.064, 2.442, 7.827], [2.016, 1.626, 1.442], [3.84, 7.838, 9.162], [0.033, 11.249, 5.364], [7.317, 8.386, 6.006], [7.269, 10.41, 0.592]], "Y": [[10.24, 7.829, 5.261], [3.149, 4.346, 3.163]]}}, "run_times": ["melt and quench on the learned potential PET-MAD-S 1.6 (with VASP's single points, to correct its pressure), 6 runs (98 to 100 atoms): 3,580 to 7,644 s each on 4 vCPUs (AMD EPYC, Intel Xeon).", "r²SCAN+rVV10 relaxation in VASP, 6 runs (98 to 100 atoms): 480 to 1,465 s each on 16 vCPUs (AMD EPYC).", "r²SCAN response to a field in VASP, 4 runs (98 to 100 atoms): 3,317 to 4,827 s each on 16 vCPUs (AMD EPYC).", "r²SCAN+rVV10 force constants in VASP, 4 runs (98 to 100 atoms): 808 to 1,313 s each on 16 vCPUs (AMD EPYC, Intel Xeon).", "r²SCAN+rVV10 elastic constants in VASP, 6 runs (98 to 100 atoms): 1,027 to 2,717 s each on 16 vCPUs (AMD EPYC, Intel Xeon).", "HSE06 levels in VASP, 4 runs (98 to 100 atoms): 393 to 558 s each on 16 vCPUs (AMD EPYC, Intel Xeon).", "r²SCAN optical spectrum in VASP, 4 runs (98 to 100 atoms): 859 to 2,112 s each on 16 vCPUs (AMD EPYC, Intel Xeon)."]}